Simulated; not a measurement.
{"formula": "CuF2", "space_group": "Pbca", "property": "electric field gradients and quadrupole couplings", "method": {"name": "r²SCAN+U (U = 3 eV on Cu)", "program": "dft", "known_error": "In our tests on 74 crystals, none a known magnet or with a U, 83 quadrupole couplings lay typically 10% from the measured ones, but small ones can be far off, and in four salts with nearly degenerate d orbitals Fe's Mössbauer splittings were mostly 1.6 to 3 times too large."}, "notes": ["The gradients are for atoms at rest. Vzz is the tensor's principal value of largest size. A coupling is the size of eQVzz/h, for the isotope's tabulated quadrupole moment Q (Stone, IAEA, INDC(NDS)-0833, 2021).", "The gradients are those of the magnetic state, whose order, uneven filling of the orbitals or slight distortion can give a site a gradient or an asymmetry that the structure's symmetry forbids. Where it makes a site's atoms differ, the largest is given. An NQR line leaves out the hyperfine field of that order, which would split it.", "The remaining notes are on the crystal's structure and ground state.", "In our tests on five chlorides and bromides, the gap in r²SCAN with a U was up to 1.5 eV too narrow. We have tested no fluoride, whose gap may be several eV too narrow.", "r²SCAN+U can choose the wrong magnetic order, or give one to a crystal that really has none."], "caution": "Some of these results are doubtful; see the notes after them.", "values": {"sites": {"Cu": {"Vzz_1e21_V_per_m2": -20.9, "asymmetry": 0.06, "Vzz_axis": "at 90° to its shortest bond (to F)", "isotope": "63Cu", "quadrupole_coupling_size_MHz": 111, "highest_NQR_line_MHz": 55.5}, "F": {"Vzz_1e21_V_per_m2": 10.7, "asymmetry": 0.82}}}, "structure": {"cell": {"a": 4.697, "b": 5.061, "c": 5.469}, "sites": [["Cu", "4a", 0, 0, 0], ["F", "8c", 0.1734, 0.185, 0.3773]], "relaxed_in": "r²SCAN+U (U = 3 eV on Cu)", "starting_structure": "a calculated one from the Alexandria database"}, "ground_state": {"method": "r²SCAN+U", "program": "dft", "energy_above_hull_meV_per_atom": 15, "magnetic_order": "antiferromagnetic"}, "notes_on_the_results": {"notes": ["Among the atoms of Cu, Vzz lies along 4 different directions.", "By Löwdin's projections, Cu's d orbitals hold 9.15 electrons, and dxy + dx²−y² − (dxz + dyz)/2 − dz² is −0.77, with z along the axis of Vzz. These counts move charge from anions to cations, so they compare only between sites with like neighbours, and to about 0.03 electron. A positive imbalance makes Vzz more positive, but uneven p orbitals, which aren't counted, often outweigh it.", "Where the asymmetry is near 1, Vzz's sign and axis say little.", "The remaining notes are on the crystal's structure and ground state.", "The crystal lies 15 meV per atom above another structure of this formula, a measured one (COD 1533167) in space group P2_1/c.", "The electrons with a U may settle in several states, and this is the lowest that a search found in this cell."]}, "run_times": {"this_property": ["r²SCAN+U single point with electric field gradients (12 atoms, 300 k-points, spin-polarised): 22 s on 16 vCPUs (AMD EPYC).", "r²SCAN+U single point (12 atoms, 300 k-points, spin-polarised): 21 s on 16 vCPUs (AMD EPYC).", "Together these used 11 vCPU-minutes."]}}